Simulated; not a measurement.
{"formula": "BaErCuS3", "space_group": "Cmcm", "property": "elastic stiffness", "method": {"name": "r²SCAN, from the stresses under strains of about 1% with the atoms relaxed, at 0 K", "program": "our DFT code", "known_error": "In our tests of r²SCAN on semiconductors and insulators without moments, the bulk modulus was typically 6% from the measured one (167 crystals), and the shear modulus 4%, mostly too high (57)."}, "notes": ["The constants are the independent ones, in Voigt's notation, with x along a and y in the plane of a and b.", "The first three moduli are a polycrystal's, as Hill's means of Reuss's and Voigt's bounds, and they give the sound speeds and the Debye temperature. The hydrostatic bulk modulus is a single crystal's, in the limit of zero pressure. The minimum conductivity is Cahill's estimate of what vibrations alone would carry in the same solid fully disordered, at high temperature, and isn't the crystal's.", "An elastically stable crystal can still have unstable vibrations.", "With 4f held in the core, any softening from those electrons' order or their response to a strain is left out. In our tests on 19 such crystals of trivalent lanthanides, eight of them elements, the bulk modulus was typically 4% from the measured one.", "The remaining notes are on the crystal's structure and ground state.", "Er is calculated as trivalent, with its 4f electrons held in the core, so their moment and levels are left out. Its PAW file is pslibrary's, regenerated with an added f projector that was set by agreement with VASP.", "r²SCAN puts Cu's and Ag's filled d levels too high, so such a compound's gap is typically 0.6 to 1.1 eV too narrow, and can close."], "caution": "The crystal's structure or ground state is in some doubt; see the notes after the results.", "values": {"bulk_modulus_GPa": 60.7, "shear_modulus_GPa": 33.5, "young_modulus_GPa": 84.9, "poisson_ratio": 0.27, "elastically_stable": true, "elastic_constants_GPa": {"C11": 130, "C12": 39.6, "C13": 24.5, "C22": 92.0, "C23": 34.6, "C33": 130, "C44": 15.5, "C55": 36.6, "C66": 46.2}, "density_g_per_cm3": 5.65, "hydrostatic_bulk_modulus_GPa": 60.3, "bulk_modulus_bounds_GPa": [60.3, 61.1], "shear_modulus_bounds_GPa": [30.4, 36.6], "universal_anisotropy_index": 1.0, "bulk_over_shear_modulus": 1.81, "young_moduli_along_x_y_z_GPa": [112, 74.1, 116], "linear_compressibilities_along_x_y_z_per_TPa": [4.61, 7.02, 4.95], "longitudinal_sound_speed_km_per_s": 4.32, "transverse_sound_speed_km_per_s": 2.44, "mean_sound_speed_km_per_s": 2.71, "debye_temperature_K": 285, "minimum_lattice_thermal_conductivity_W_per_m_K": 0.64}, "structure": {"cell": {"a": 3.984, "b": 13.522, "c": 10.139}, "sites": [["Ba", "4c", 0, 0.256, 0.25], ["Er", "4a", 0, 0, 0], ["Cu", "4c", 0, 0.5322, 0.25], ["S", "4c", 0, 0.9351, 0.25], ["S", "8f", 0, 0.3696, 0.562]], "relaxed_in": "r²SCAN", "starting_structure": "a calculated one from the Materials Project"}, "ground_state": {"method": "r²SCAN", "program": "our DFT code", "energy_above_hull_meV_per_atom": 0, "magnetic_order_without_4f_moments": "none"}, "notes_on_the_results": {"notes": ["The remaining notes are on the crystal's structure and ground state.", "Learned potentials relaxed some other structures of this formula and put them higher, and DFT didn't calculate them, so one may still be lower."]}, "run_times": {"this_property": ["Our DFT code, r²SCAN relaxation in a fixed cell for the elastic constants, 7 runs (12 atoms, 80 k-points): from 9 s to 22 s (both of those: 4 steps) on 16 vCPUs (AMD EPYC), summing to 1.9 min."]}}